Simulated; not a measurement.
{"material": "amorphous SiO₂/largely crystalline HfO₂ with an oxide layer of 50% Dy and 50% Zr, at 3.6×10¹⁴ cations/cm²", "family": "thinner and thicker dipole layers between amorphous silica and largely crystalline hafnia", "design": {"dopant": "Dy", "codopant": "Zr", "share": 50, "cations": 4}, "added_cations_1e14_per_cm2": {"Dy": 1.81, "Zr": 1.81}, "method": "Learned potentials made this structure. NEP89 quenched the two films, and PET-MAD relaxed them, and then, with every mass set to 25 u, melted the middle of the stack at 5000 K, held it at 3200 K for 4.5 ps, cooled it to 1400 K in 9 ps and then to 100 K, and relaxed it. r²SCAN in our DFT code at 500 eV (PAW, Γ point, dipole correction) then relaxed it for up to 12 steps, towards 0.12 eV/Å. Atoms tagged 0 stayed where the potentials put them, and those tagged 2 moved as one body. The undoped stacks' and crystalline oxides' values were calculated beforehand in our DFT code, with the same PAW files. A threshold shift is the vacuum step of a blank, which is the same stack with a layer of HfO₂, less this stack's. The learned potential is poor for open 4f shells, so it melted Y in place of Dy, and only the DFT relaxation tells the two apart. There Dy is trivalent, with its 4f electrons held in the core, so their levels are left out of the gap. The blank's layer has as many cations as this one. What HSE06 adds to the blank is taken from a blank with eight. No cell was tested for whether bonds still join the silica to the hafnia.", "check_against_measurements": "At this dose the method failed its check. With La, Al and Y, mean shifts from the blank were 0.165 V off, where predicting no shift gives 0.166, though the three came out in the measured order. From the stack with no layer, which wasn't the check's zero, they were 0.05 V off. The measured values were interpolated or scaled from other doses, and the other elements and quantities are unchecked at this one. Measured with Dy alone, in other stacks: about −0.25 V from a 1 nm cap, of which an unknown share reached the interface (Van Elshocht et al., Journal of Vacuum Science and Technology B 27, 209, 2009). No measured shift was compared for Zr.", "limits": "There is no silicon channel, gate metal or fixed charge, and the layer was put at the interface by hand. The potentials have no explicit long-range electrostatics. PET-MAD's energies favour large dipoles more than r²SCAN's do, so it probably exaggerates differences between layers. The slab's free faces can set its gap. The melt's height is fixed by an assumed volume for each oxide, which the added thickness mostly repeats.", "note": "This is one small glass. Its step scatters from glass to glass by 0.6 to 1.2 V, depending on the layer, so only the mean of many is a prediction. A state's shares are as our DFT code divides it among the atoms, and another division would give other shares.", "caution": "Some of these results are doubtful; see the notes after them.", "zero_of_the_shifts": "The blank only adds HfO₂ to HfO₂, which should shift nothing, yet its vacuum step lies 0.21 ± 0.05 V from that of the stack with no layer, for an unknown cause. So the zero of these shifts is unsure by about that much, and those from the blank were mostly more negative than the measured ones. This layer's mean shift is negative from the blank and positive from the stack with no layer, so the calculation doesn't show which way it moves a threshold.", "threshold_shift_of_all_cells_V": {"mean": -0.064, "standard_error": 0.065, "cells": 128, "mean_from_the_stack_with_no_layer": 0.15}, "r2SCAN": {"vacuum_step_hafnia_less_silica_eV": -0.901, "slab_gap_eV": 4.047, "highest_filled_state_shares": {"Si": 0.0, "O": 0.95, "Hf": 0.04, "Dy": 0.0, "Zr": 0.0}, "lowest_empty_state_shares": {"Si": 0.03, "O": 0.39, "Hf": 0.08, "Dy": 0.01, "Zr": 0.5}, "threshold_shift_V": -0.644, "largest_force_left_eV_per_angstrom": 0.117, "dopants": {"Dy": {"effective_coordination_number": 5.09, "oxygen_bond_angstrom": 2.235, "share_of_its_oxygens_on_Si": 0.36, "share_of_its_oxygens_on_Hf": 0.73}, "Zr": {"effective_coordination_number": 5.4, "oxygen_bond_angstrom": 2.111, "share_of_its_oxygens_on_Si": 0.17, "share_of_its_oxygens_on_Hf": 0.83}}, "Si_O_Si_bridges": 45, "oxygens_on_one_Si": 6, "O_O_bonds": 0}, "structure_from_the_learned_potentials": {"cell_angstrom": [10.5, 10.5, 28.0], "elements": "Si O Si Si Si O O O O Si O O Si O O O O O Si O O Si O O Si Si O Si O Si O O O O Si O O Si O Si O O O Si Si O Si Si Si O Si O O O Si O O O O O O O O Si O O O O O Si O O O Hf Hf Hf Hf Hf Hf O Hf O Hf O O O O O Hf Hf O O O O Hf O O O Hf O O O O O Hf O O O O Hf Hf Hf Hf O O O O O O O O Hf O Hf O O O Hf O O O O Hf O O O O Hf O Hf O O Hf O O O O O Dy Dy O O O Zr Zr", "tags": "11110110001110111110001100100110001001000111100100111100011001000011011112122121111121212221122221111212121121221211221111211221112211222222122211111111111", "positions_angstrom": [[8.822, 8.59, 12.068], [9.283, 10.161, 12.108], [6.035, 7.795, 11.69], [2.365, 7.422, 9.595], [8.864, 7.868, 6.421], [10.253, 2.091, 11.942], [1.903, 6.355, 10.76], [5.533, 2.681, 6.759], [7.373, 4.471, 6.119], [2.384, 2.802, 8.974], [3.895, 10.366, 15.006], [9.306, 3.98, 10.431], [5.231, 4.988, 11.756], [10.433, 10.126, 8.65], [4.591, 10.252, 10.661], [8.806, 1.16, 9.904], [8.933, 8.159, 10.473], [3.303, 1.776, 9.788], [7.856, 7.474, 9.471], [9.747, 3.645, 5.47], [7.304, 3.575, 8.563], [9.928, 2.061, 5.85], [6.743, 7.952, 15.96], [1.056, 4.304, 12.019], [4.35, 5.27, 8.879], [6.373, 3.944, 7.269], [2.523, 8.811, 10.386], [0.784, 9.171, 7.638], [3.167, 4.187, 8.76], [2.144, 5.513, 12.151], [3.687, 4.921, 12.252], [6.188, 0.344, 5.74], [8.029, 0.079, 7.585], [1.421, 7.861, 8.323], [0.185, 3.38, 11.043], [2.064, 2.247, 7.511], [4.922, 0.519, 8.093], [6.129, 2.124, 11.897], [10.311, 8.581, 6.5], [8.949, 4.845, 6.252], [3.718, 6.763, 8.958], [1.872, 6.189, 13.592], [7.206, 8.612, 12.436], [8.523, 4.519, 9.116], [4.69, 0.97, 9.643], [1.906, 10.106, 6.954], [2.13, 1.106, 6.378], [9.018, 1.11, 11.511], [5.07, 1.144, 6.592], [5.334, 5.141, 7.61], [3.539, 9.374, 11.508], [4.509, 8.188, 12.024], [5.856, 1.888, 10.319], [7.885, 5.88, 9.646], [7.746, 10.481, 5.98], [3.649, 1.097, 5.794], [9.071, 6.394, 5.746], [5.228, 4.928, 10.166], [6.05, 6.267, 12.277], [9.815, 1.931, 7.479], [0.899, 1.515, 5.379], [2.698, 10.024, 12.696], [9.45, 4.824, 7.808], [9.256, 0.728, 8.418], [8.181, 7.773, 7.906], [7.981, 8.925, 5.54], [6.212, 3.767, 12.238], [7.73, 1.86, 12.2], [8.751, 1.072, 5.262], [2.421, 10.099, 14.322], [6.382, 7.864, 10.08], [1.012, 2.961, 9.751], [1.978, 6.625, 19.085], [7.029, 9.162, 22.308], [2.819, 6.901, 15.314], [8.779, 6.578, 21.209], [5.276, 1.327, 21.207], [3.548, 5.408, 18.305], [5.277, 6.576, 21.21], [6.949, 5.768, 17.275], [7.699, 7.888, 17.736], [4.732, 3.756, 18.579], [6.584, 4.437, 18.703], [2.116, 3.769, 18.574], [1.776, 10.457, 22.678], [1.245, 6.197, 16.379], [0.032, 5.17, 20.73], [4.687, 7.459, 14.831], [0.028, 9.165, 22.309], [1.777, 6.577, 21.214], [0.024, 10.419, 20.725], [1.587, 1.289, 19.123], [4.114, 5.441, 16.33], [3.525, 10.414, 20.723], [0.028, 3.913, 22.311], [7.028, 2.44, 20.919], [1.775, 2.763, 22.734], [5.174, 6.266, 19.137], [6.058, 6.01, 15.479], [3.607, 7.814, 17.268], [8.824, 6.864, 19.116], [8.779, 8.014, 22.736], [0.079, 1.79, 17.134], [5.277, 10.455, 22.68], [6.995, 0.745, 18.241], [0.028, 7.695, 20.919], [9.409, 7.384, 16.622], [7.207, 2.768, 17.932], [8.775, 10.456, 22.684], [2.961, 8.841, 18.813], [8.779, 1.327, 21.209], [3.528, 9.163, 22.307], [10.384, 0.07, 18.494], [1.777, 8.017, 22.738], [5.278, 1.272, 19.143], [6.199, 3.821, 15.048], [7.029, 10.413, 20.723], [3.527, 7.689, 20.922], [3.543, 10.369, 17.807], [6.105, 9.133, 18.175], [1.022, 8.922, 18.396], [3.486, 1.985, 18.319], [0.027, 2.447, 20.916], [10.455, 2.129, 15.159], [9.658, 7.675, 13.041], [7.028, 7.69, 20.92], [8.774, 5.205, 22.681], [0.107, 6.577, 18.037], [9.031, 1.482, 19.172], [8.643, 9.765, 17.927], [5.278, 2.763, 22.733], [3.524, 5.162, 20.727], [0.253, 3.139, 18.741], [9.969, 4.682, 17.944], [7.025, 5.164, 20.725], [3.526, 2.44, 20.92], [5.275, 5.204, 22.683], [3.526, 3.912, 22.311], [8.779, 2.764, 22.736], [1.775, 1.329, 21.205], [1.307, 0.782, 14.541], [5.278, 8.014, 22.734], [7.028, 3.911, 22.309], [1.777, 5.206, 22.69], [8.578, 1.875, 14.842], [1.95, 8.669, 14.921], [5.199, 1.511, 12.997], [3.412, 2.354, 16.473], [10.005, 6.37, 14.708], [4.982, 1.883, 15.153], [6.144, 0.519, 16.415], [7.87, 5.634, 14.456], [9.993, 4.003, 14.567], [7.9, 3.645, 14.062], [5.063, 9.176, 16.349]]}, "structure_after_r2SCAN": {"cell_angstrom": [10.5, 10.5, 28.0], "elements": "Si O Si Si Si O O O O Si O O Si O O O O O Si O O Si O O Si Si O Si O Si O O O O Si O O Si O Si O O O Si Si O Si Si Si O Si O O O Si O O O O O O O O Si O O O O O Si O O O Hf Hf Hf Hf Hf Hf O Hf O Hf O O O O O Hf Hf O O O O Hf O O O Hf O O O O O Hf O O O O Hf Hf Hf Hf O O O O O O O O Hf O Hf O O O Hf O O O O Hf O O O O Hf O Hf O O Hf O O O O O Dy Dy O O O Zr Zr", "tags": "11110110001110111110001100100110001001000111100100111100011001000011011112122121111121212221122221111212121121221211221111211221112211222222122211111111111", "positions_angstrom": [[8.809, 8.634, 12.044], [9.26, 10.205, 12.108], [6.024, 7.83, 11.672], [2.388, 7.465, 9.574], [8.864, 7.868, 6.421], [10.244, 2.122, 11.941], [1.892, 6.446, 10.754], [5.533, 2.681, 6.759], [7.373, 4.471, 6.119], [2.384, 2.802, 8.974], [3.912, 10.381, 14.865], [9.307, 3.992, 10.418], [5.226, 5.035, 11.734], [10.433, 10.126, 8.65], [4.683, 10.295, 10.663], [8.805, 1.18, 9.892], [8.909, 8.218, 10.445], [3.293, 1.765, 9.786], [7.848, 7.489, 9.467], [9.747, 3.645, 5.47], [7.304, 3.575, 8.563], [9.928, 2.061, 5.85], [6.716, 7.932, 15.822], [1.077, 4.335, 11.943], [4.35, 5.27, 8.879], [6.373, 3.944, 7.269], [2.603, 8.895, 10.266], [0.784, 9.171, 7.638], [3.167, 4.187, 8.76], [2.133, 5.559, 12.104], [3.676, 4.968, 12.204], [6.188, 0.344, 5.74], [8.029, 0.079, 7.585], [1.421, 7.861, 8.323], [0.186, 3.39, 11.019], [2.064, 2.247, 7.511], [4.922, 0.519, 8.093], [6.118, 2.191, 11.824], [10.311, 8.581, 6.5], [8.949, 4.845, 6.252], [3.718, 6.763, 8.958], [1.821, 6.22, 13.528], [7.193, 8.651, 12.409], [8.516, 4.532, 9.112], [4.704, 1.002, 9.629], [1.906, 10.106, 6.954], [2.13, 1.106, 6.378], [9.009, 1.145, 11.499], [5.07, 1.144, 6.592], [5.334, 5.141, 7.61], [3.57, 9.426, 11.443], [4.492, 8.214, 11.976], [5.847, 1.981, 10.242], [7.898, 5.896, 9.655], [7.746, 10.481, 5.98], [3.649, 1.097, 5.794], [9.071, 6.394, 5.746], [5.249, 4.956, 10.15], [6.037, 6.306, 12.281], [9.815, 1.931, 7.479], [0.899, 1.515, 5.379], [2.674, 10.07, 12.585], [9.45, 4.824, 7.808], [9.256, 0.728, 8.418], [8.181, 7.773, 7.906], [7.981, 8.925, 5.54], [6.215, 3.818, 12.193], [7.712, 1.916, 12.133], [8.751, 1.072, 5.262], [2.427, 10.127, 14.216], [6.367, 7.865, 10.062], [1.0, 2.932, 9.733], [1.922, 6.559, 18.932], [6.958, 9.069, 22.139], [2.792, 6.923, 15.235], [8.708, 6.484, 21.04], [5.206, 1.233, 21.037], [3.471, 5.324, 18.137], [5.206, 6.482, 21.041], [6.904, 5.736, 17.109], [7.645, 7.835, 17.593], [4.673, 3.697, 18.406], [6.516, 4.397, 18.525], [2.052, 3.693, 18.412], [1.705, 10.364, 22.508], [1.222, 6.173, 16.272], [-0.039, 5.076, 20.56], [4.65, 7.457, 14.687], [-0.042, 9.071, 22.14], [1.706, 6.483, 21.044], [-0.046, 10.325, 20.555], [1.522, 1.221, 18.962], [4.078, 5.426, 16.174], [3.455, 10.32, 20.553], [-0.043, 3.819, 22.141], [6.958, 2.346, 20.749], [1.705, 2.669, 22.565], [5.098, 6.192, 18.965], [6.034, 6.008, 15.318], [3.568, 7.806, 17.12], [8.745, 6.76, 18.96], [8.708, 7.92, 22.567], [0.032, 1.748, 16.978], [5.206, 10.361, 22.51], [6.958, 0.699, 18.114], [-0.042, 7.602, 20.749], [9.382, 7.361, 16.509], [7.14, 2.726, 17.774], [8.705, 10.362, 22.514], [2.917, 8.812, 18.671], [8.708, 1.234, 21.039], [3.457, 9.069, 22.138], [10.333, 0.01, 18.317], [1.707, 7.923, 22.568], [5.22, 1.211, 18.977], [6.205, 3.824, 14.94], [6.959, 10.319, 20.554], [3.456, 7.595, 20.752], [3.485, 10.33, 17.646], [6.049, 9.085, 18.038], [0.977, 8.872, 18.253], [3.425, 1.928, 18.164], [-0.044, 2.353, 20.746], [10.464, 2.151, 15.025], [9.663, 7.706, 12.978], [6.958, 7.596, 20.75], [8.704, 5.111, 22.511], [0.055, 6.523, 17.914], [8.97, 1.417, 19.004], [8.585, 9.706, 17.788], [5.207, 2.669, 22.564], [3.453, 5.068, 20.558], [0.184, 3.08, 18.59], [9.933, 4.618, 17.762], [6.954, 5.07, 20.556], [3.456, 2.346, 20.75], [5.205, 5.11, 22.514], [3.456, 3.818, 22.141], [8.708, 2.67, 22.567], [1.704, 1.235, 21.036], [1.329, 0.814, 14.434], [5.207, 7.92, 22.564], [6.957, 3.817, 22.139], [1.707, 5.112, 22.52], [8.597, 1.882, 14.697], [1.944, 8.706, 14.82], [5.174, 1.564, 12.896], [3.395, 2.333, 16.326], [9.997, 6.367, 14.613], [5.019, 1.878, 15.067], [6.146, 0.469, 16.274], [7.875, 5.643, 14.34], [9.996, 4.024, 14.448], [7.909, 3.663, 13.97], [5.032, 9.154, 16.212]]}, "notes_on_the_results": {"known_limit": "Where our DFT code holds a lanthanide's 4f shell in the core, it uses pslibrary's PAW files with an added f projector. That projector was set by agreement with VASP, so a repeat in VASP isn't wholly independent. "}, "run_times": ["melt and quench of 2 cells with the learned potential PET-MAD, 64 runs (155 atoms): 1,913 to 5,503 s each on 4 vCPUs (AMD EPYC, Intel Xeon).", "r²SCAN relaxation in our DFT code, 128 runs (155 atoms): 96 to 713 s each on 16 vCPUs (AMD EPYC, Intel Xeon).", "HSE06 single point in our DFT code, 4 runs (155 atoms): 552 to 812 s each on 16 vCPUs (AMD EPYC)."]}